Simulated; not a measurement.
{"formula": "C7H5ClN4O", "space_group": "P2_1/c", "property": "Bader charges", "method": {"name": "r²SCAN+rVV10, with Bader's analysis of the density", "program": "our DFT code", "known_error": "In our tests on over 100 crystals, our DFT code's and VASP's mean charges of an element differed by 0.01 e in the median, and by about 0.3 e at most, in perchlorates, where our DFT code's match a calculation with all the electrons."}, "notes": ["Sites are numbered by element in the order of the structure's list, and are given only where an element's atoms differ by 0.05 e or more.", "A Bader charge is not an oxidation state: in a salt it's usually smaller, and in an alloy it also counts how the atoms share the space.", "Our own script averages the atoms' charges, and gives any maximum of the density on a bond between two like atoms of a non-metal or metalloid to those atoms.", "The remaining notes are on the crystal's structure and ground state.", "In a crystal of molecules, the gap in r²SCAN+rVV10 was typically 35 to 45% narrower than by G₀W₀ in our tests."], "structure": {"cell": {"a": 7.297, "b": 6.109, "c": 17.831, "beta": 100.32}, "sites": [["C", "4e", 0.1435, 0.0305, 0.2251], ["C", "4e", 0.1635, 0.6288, 0.6714], ["C", "4e", 0.225, 0.4981, 0.8011], ["C", "4e", 0.2652, 0.6816, 0.1931], ["C", "4e", 0.3249, 0.6892, 0.8214], ["C", "4e", 0.3291, 0.7291, 0.9617], ["C", "4e", 0.3474, 0.6496, 0.2688], ["H", "4e", 0.066, 0.1791, 0.208], ["H", "4e", 0.0996, 0.6054, 0.6123], ["H", "4e", 0.213, 0.1245, 0.3439], ["H", "4e", 0.2804, 0.558, 0.1511], ["H", "4e", 0.4266, 0.503, 0.2874], ["O", "4e", 0.2275, 0.2099, 0.964], ["N", "4e", 0.3822, 0.2361, 0.0053], ["N", "4e", 0.4079, 0.72, 0.8994], ["N", "4e", 0.4049, 0.2429, 0.5798], ["N", "4e", 0.4572, 0.7445, 0.5236], ["Cl", "4e", 0.1003, 0.7166, 0.9625]], "relaxed_in": "r²SCAN+rVV10", "starting_structure": "a measured one from the Crystallography Open Database"}, "values": {"mean_charges_e": {"C": 0.21, "H": 0.09, "O": -0.55, "N": -0.33, "Cl": -0.06}, "charges_of_unlike_sites_e": {"C1": -0.02, "C2": -0.02, "C3": -0.02, "C4": -0.02, "C5": 0.29, "C6": 1.27, "C7": -0.01, "N1": 0.32, "N2": -0.9, "N3": -0.05, "N4": -0.67}, "mean_basin_volumes_Å3": {"C": 10.6, "H": 6.5, "O": 15.8, "N": 11.3, "Cl": 27.2}}, "ground_state": {"method": "r²SCAN+rVV10", "program": "our DFT code", "energy_above_hull_meV_per_atom": 482, "magnetic_order": "none"}, "run_times": {"this_property": ["Our DFT code, r²SCAN+rVV10 single point with Bader charges (72 atoms, 50 k-points): 82 s on 16 vCPUs (Intel Xeon)."]}}